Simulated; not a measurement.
{"series": "CH3C(CH)CHC(CH3)CH2O* → CH3C(C)CHC(CH3)CH2O* + H*, on the clean faces of conductors", "what_changes": "the face", "about": "These values are gathered from the members' own records, and the series may have further members that aren't given here. A pair of members is compared in the methods that have both. The methods disagree on it if two put it in opposite orders, each by more than any stated margin, and it's otherwise too close to tell if one is within that margin. Signs are counted likewise. A percentage is null where the mean size is within the margin. Agreement between methods doesn't show that they're right.", "quantities": [{"quantity": "the reaction's energy, in eV", "methods_and_checks": ["Plane-wave PAW DFT. rev-vdW-DF2 made the structures and vibrations, from starts that learned potentials proposed, and r²SCAN+rVV10, optB88-vdW and RPBE are single points on those structures. optB88-vdW is close kin to rev-vdW-DF2, so their agreement shows little, and RPBE has no dispersion, so it binds large fragments too weakly. A star marks what is adsorbed. Each fragment is alone in its cell on a clean face, where a film that grows is crowded and rough. Energies are electronic, with no zero-point energy unless they say so. Against 9 binding energies of H, O and small molecules on Ru, Rh and Ir, derived from measurements, the mean absolute error was 0.33 eV (29% of the mean size) in rev-vdW-DF2, 0.49 (43%) in r²SCAN+rVV10, 0.33 (29%) in optB88-vdW and 0.29 (25%) in RPBE. In rev-vdW-DF2, all of them were too strong. RPBE's error is mostly that of NH₃ and two alkanes, which it binds too weakly or not at all. In rev-vdW-DF2, 7 differences between them of over 0.2 eV (0.61 on average) were 25% off, and 100% had the right sign. So rev-vdW-DF2 missed our pass mark (0.2 eV and 25%, with differences under 50% off and 85% right in sign). Trends between faces are barely tested. No measured case had a halogen, a precursor or a large ligand, or was on Mo or a compound."], "members": [{"member": "Ru(0001)", "rev-vdW-DF2": -0.39, "r²SCAN+rVV10": -0.44, "optB88-vdW": -0.36, "RPBE": -0.38}, {"member": "Ru(10-11)", "rev-vdW-DF2": -0.5, "r²SCAN+rVV10": -0.56, "optB88-vdW": -0.44, "RPBE": -0.45}], "agreement": {"margin": 0.05, "all methods but RPBE": {"on_each_member's_sign": {"agree": 2, "disagree": 0}, "on_each_pair's_order": {"agree": 1, "disagree": 0}}, "all methods": {"on_each_member's_sign": {"agree": 2, "disagree": 0}, "on_each_pair's_order": {"agree": 1, "disagree": 0}}, "r²SCAN+rVV10 against rev-vdW-DF2": {"on_each_member's_sign": {"agree": 2, "disagree": 0}, "on_each_pair's_order": {"agree": 1, "disagree": 0}, "mean_difference": -0.055, "mean_absolute_difference_as_percent_of_the_mean_size": 12.4, "mean_absolute_difference_in_changes_between_members_as_percent_of_their_mean_size": 9.1}, "optB88-vdW against rev-vdW-DF2": {"on_each_member's_sign": {"agree": 2, "disagree": 0}, "on_each_pair's_order": {"agree": 1, "disagree": 0}, "mean_difference": 0.045, "mean_absolute_difference_as_percent_of_the_mean_size": 10.1, "mean_absolute_difference_in_changes_between_members_as_percent_of_their_mean_size": 27.3}, "RPBE against rev-vdW-DF2": {"on_each_member's_sign": {"agree": 2, "disagree": 0}, "on_each_pair's_order": {"agree": 1, "disagree": 0}, "mean_difference": 0.03, "mean_absolute_difference_as_percent_of_the_mean_size": 6.7, "mean_absolute_difference_in_changes_between_members_as_percent_of_their_mean_size": 36.4}}}, {"quantity": "the barrier, as the rise from the reactants to the highest of them, the top and the products, in eV", "methods_and_checks": ["Plane-wave PAW DFT. rev-vdW-DF2 made the structures and vibrations, from starts that learned potentials proposed, and r²SCAN+rVV10, optB88-vdW and RPBE are single points on those structures. optB88-vdW is close kin to rev-vdW-DF2, so their agreement shows little, and RPBE has no dispersion, so it binds large fragments too weakly. A star marks what is adsorbed. Each fragment is alone in its cell on a clean face, where a film that grows is crowded and rough. Energies are electronic, with no zero-point energy unless they say so. Against 15 barriers of small molecules on Ru, Rh, Ir and NiAl, derived from measurements (three are those of functionals that match molecular beams, one of them RPBE), the mean absolute error was 0.41 eV (46% of the mean size) in rev-vdW-DF2, 0.50 (55%) in r²SCAN+rVV10, 0.35 (39%) in optB88-vdW and 0.16 (18%) in RPBE. On average rev-vdW-DF2 put the 7 from the gas 0.56 eV (77%) too low, the 5 splittings on the surface 0.29 eV (31%) too low and the 3 recombinations 0.28 eV (22%) too high. In rev-vdW-DF2, 29 differences between them of over 0.2 eV (0.87 on average) were 58% off, and 86% had the right sign. So rev-vdW-DF2 missed our pass mark (0.2 eV and 25%, with differences under 50% off and 85% right in sign). RPBE met it. Trends between faces are barely tested. No measured case had a halogen, a precursor or a large ligand, or was on Mo or a silicide."], "members": [{"member": "Ru(0001)", "rev-vdW-DF2": 0.22, "r²SCAN+rVV10": 0.21, "optB88-vdW": 0.25, "RPBE": 0.22}, {"member": "Ru(10-11)", "rev-vdW-DF2": 0.39, "r²SCAN+rVV10": 0.39, "optB88-vdW": 0.41, "RPBE": 0.43}], "agreement": {"margin": 0.05, "all methods but RPBE": {"on_each_member's_sign": {"agree": 2, "disagree": 0}, "on_each_pair's_order": {"agree": 1, "disagree": 0}}, "all methods": {"on_each_member's_sign": {"agree": 2, "disagree": 0}, "on_each_pair's_order": {"agree": 1, "disagree": 0}}, "r²SCAN+rVV10 against rev-vdW-DF2": {"on_each_member's_sign": {"agree": 2, "disagree": 0}, "on_each_pair's_order": {"agree": 1, "disagree": 0}, "mean_difference": -0.005, "mean_absolute_difference_as_percent_of_the_mean_size": 1.6, "mean_absolute_difference_in_changes_between_members_as_percent_of_their_mean_size": 5.9}, "optB88-vdW against rev-vdW-DF2": {"on_each_member's_sign": {"agree": 2, "disagree": 0}, "on_each_pair's_order": {"agree": 1, "disagree": 0}, "mean_difference": 0.025, "mean_absolute_difference_as_percent_of_the_mean_size": 8.2, "mean_absolute_difference_in_changes_between_members_as_percent_of_their_mean_size": 5.9}, "RPBE against rev-vdW-DF2": {"on_each_member's_sign": {"agree": 2, "disagree": 0}, "on_each_pair's_order": {"agree": 1, "disagree": 0}, "mean_difference": 0.02, "mean_absolute_difference_as_percent_of_the_mean_size": 6.6, "mean_absolute_difference_in_changes_between_members_as_percent_of_their_mean_size": 23.5}}}]}